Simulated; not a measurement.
{"series": "Ions by the loss of OMe from SiF₃₋ₙ(OMe)ₙ, in the gas", "what_changes": "the number of F ligands that OMe replaces, n", "about": "These values are gathered from the members' own records, and the series may have further members that aren't given here. A pair of members is compared in the methods that have both. The methods disagree on it if two put it in opposite orders, each by more than any stated margin, and it's otherwise too close to tell if one is within that margin. Signs are counted likewise. A percentage is null where the mean size is within the margin. Agreement between methods doesn't show that they're right.", "quantities": [{"quantity": "the threshold at 0 K of dissociative attachment, with the electron on what is lost, in eV", "methods_and_checks": ["A threshold is the least energy that an electron has to bring for the parts at rest, with no barrier or resonance calculated, and a negative one means that the step gives out energy. Single points in PySCF, in a triple-zeta basis with diffuse functions (quadruple zeta for CCSD(T)), on ωB97X-D3(BJ) structures, with a shared spin–orbit shift and, unless the value is vertical, zero-point energy. A member may never have been made. Each ion has the lowest form that any start reached. Other isomers weren't searched for, and may lie lower. Thresholds of attachment aren't checked against measurements."], "members": [{"member": "e⁻ + SiF2(OMe) → SiF2 + OCH3⁻", "ωB97M-V": 1.15, "PBE0-D3(BJ)": 1.45, "r²SCAN-D4": 1.59, "B2GP-PLYP-D3(BJ)": 1.42, "CCSD(T)": 1.34}, {"member": "e⁻ + SiF(OMe)2 → SiF(OMe) + OCH3⁻", "ωB97M-V": 1.11, "PBE0-D3(BJ)": 1.39, "r²SCAN-D4": 1.5, "B2GP-PLYP-D3(BJ)": 1.35, "CCSD(T)": 1.28}, {"member": "e⁻ + Si(OMe)3 → Si(OMe)2 + OCH3⁻", "ωB97M-V": 1.14, "PBE0-D3(BJ)": 1.39, "r²SCAN-D4": 1.5, "B2GP-PLYP-D3(BJ)": 1.34, "CCSD(T)": 1.29}], "agreement": {"margin": 0.05, "all methods": {"on_each_member's_sign": {"agree": 3, "disagree": 0}, "on_each_pair's_order": {"agree": 0, "disagree": 0, "too_close_to_tell": 3}}, "PBE0-D3(BJ) against ωB97M-V": {"on_each_member's_sign": {"agree": 3, "disagree": 0}, "on_each_pair's_order": {"agree": 0, "disagree": 0, "too_close_to_tell": 3}, "mean_difference": 0.277, "mean_absolute_difference_as_percent_of_the_mean_size": 24.4, "mean_absolute_difference_in_changes_between_members_as_percent_of_their_mean_size": null}, "r²SCAN-D4 against ωB97M-V": {"on_each_member's_sign": {"agree": 3, "disagree": 0}, "on_each_pair's_order": {"agree": 0, "disagree": 0, "too_close_to_tell": 3}, "mean_difference": 0.397, "mean_absolute_difference_as_percent_of_the_mean_size": 35.0, "mean_absolute_difference_in_changes_between_members_as_percent_of_their_mean_size": null}, "B2GP-PLYP-D3(BJ) against ωB97M-V": {"on_each_member's_sign": {"agree": 3, "disagree": 0}, "on_each_pair's_order": {"agree": 0, "disagree": 0, "too_close_to_tell": 3}, "mean_difference": 0.237, "mean_absolute_difference_as_percent_of_the_mean_size": 20.9, "mean_absolute_difference_in_changes_between_members_as_percent_of_their_mean_size": null}, "CCSD(T) against ωB97M-V": {"on_each_member's_sign": {"agree": 3, "disagree": 0}, "on_each_pair's_order": {"agree": 0, "disagree": 0, "too_close_to_tell": 3}, "mean_difference": 0.17, "mean_absolute_difference_as_percent_of_the_mean_size": 15.0, "mean_absolute_difference_in_changes_between_members_as_percent_of_their_mean_size": null}}}, {"quantity": "the threshold at 0 K of dissociative ionisation, in eV", "methods_and_checks": ["A threshold is the least energy that an electron has to bring for the parts at rest, with no barrier or resonance calculated, and a negative one means that the step gives out energy. Single points in PySCF, in a triple-zeta basis with diffuse functions (quadruple zeta for CCSD(T)), on ωB97X-D3(BJ) structures, with a shared spin–orbit shift and, unless the value is vertical, zero-point energy. A member may never have been made. Each ion has the lowest form that any start reached. Other isomers weren't searched for, and may lie lower. The check that follows covers only the members that are marked as within it. On 16 measured thresholds of dissociative ionisation (of halomethanes, three hydrides and three carbonyls), ωB97M-V is off by a mean of 0.25 eV (2.1%), which passes the limit of 3% that was set beforehand, as do its trends."], "members": [{"member": "e⁻ + SiF2(OMe) → SiF2⁺ + OCH3 + 2 e⁻", "ωB97M-V": 13.4, "PBE0-D3(BJ)": 13.44, "r²SCAN-D4": 13.42, "B2GP-PLYP-D3(BJ)": 13.55, "CCSD(T)": 13.65}, {"member": "e⁻ + SiF(OMe)2 → SiF(OMe)⁺ + OCH3 + 2 e⁻", "ωB97M-V": 12.13, "PBE0-D3(BJ)": 12.14, "r²SCAN-D4": 12.11, "B2GP-PLYP-D3(BJ)": 12.24, "CCSD(T)": 12.37}, {"member": "e⁻ + Si(OMe)3 → Si(OMe)2⁺ + OCH3 + 2 e⁻", "ωB97M-V": 11.2, "PBE0-D3(BJ)": 11.18, "r²SCAN-D4": 11.16, "B2GP-PLYP-D3(BJ)": 11.27, "CCSD(T)": 11.43}], "agreement": {"margin": 0.05, "all methods": {"on_each_member's_sign": {"agree": 3, "disagree": 0}, "on_each_pair's_order": {"agree": 3, "disagree": 0}}, "PBE0-D3(BJ) against ωB97M-V": {"on_each_member's_sign": {"agree": 3, "disagree": 0}, "on_each_pair's_order": {"agree": 3, "disagree": 0}, "mean_difference": 0.01, "mean_absolute_difference_as_percent_of_the_mean_size": 0.2, "mean_absolute_difference_in_changes_between_members_as_percent_of_their_mean_size": 2.7}, "r²SCAN-D4 against ωB97M-V": {"on_each_member's_sign": {"agree": 3, "disagree": 0}, "on_each_pair's_order": {"agree": 3, "disagree": 0}, "mean_difference": -0.0133, "mean_absolute_difference_as_percent_of_the_mean_size": 0.2, "mean_absolute_difference_in_changes_between_members_as_percent_of_their_mean_size": 2.7}, "B2GP-PLYP-D3(BJ) against ωB97M-V": {"on_each_member's_sign": {"agree": 3, "disagree": 0}, "on_each_pair's_order": {"agree": 3, "disagree": 0}, "mean_difference": 0.11, "mean_absolute_difference_as_percent_of_the_mean_size": 0.9, "mean_absolute_difference_in_changes_between_members_as_percent_of_their_mean_size": 3.6}, "CCSD(T) against ωB97M-V": {"on_each_member's_sign": {"agree": 3, "disagree": 0}, "on_each_pair's_order": {"agree": 3, "disagree": 0}, "mean_difference": 0.24, "mean_absolute_difference_as_percent_of_the_mean_size": 2.0, "mean_absolute_difference_in_changes_between_members_as_percent_of_their_mean_size": 0.9}}}, {"quantity": "the threshold at 0 K of dissociative attachment, with the electron on what remains, in eV", "methods_and_checks": ["A threshold is the least energy that an electron has to bring for the parts at rest, with no barrier or resonance calculated, and a negative one means that the step gives out energy. Single points in PySCF, in a triple-zeta basis with diffuse functions (quadruple zeta for CCSD(T)), on ωB97X-D3(BJ) structures, with a shared spin–orbit shift and, unless the value is vertical, zero-point energy. A member may never have been made. Each ion has the lowest form that any start reached. Other isomers weren't searched for, and may lie lower. Thresholds of attachment aren't checked against measurements."], "members": [{"member": "e⁻ + SiF2(OMe) → SiF2⁻ + OCH3", "ωB97M-V": 2.41, "PBE0-D3(BJ)": 2.38, "r²SCAN-D4": 2.47, "B2GP-PLYP-D3(BJ)": 2.65, "CCSD(T)": 2.63}, {"member": "e⁻ + SiF(OMe)2 → SiF(OMe)⁻ + OCH3", "ωB97M-V": 2.7, "PBE0-D3(BJ)": 2.64, "r²SCAN-D4": 2.72, "B2GP-PLYP-D3(BJ)": 2.92, "CCSD(T)": 2.88}], "agreement": {"margin": 0.05, "all methods": {"on_each_member's_sign": {"agree": 2, "disagree": 0}, "on_each_pair's_order": {"agree": 1, "disagree": 0}}, "PBE0-D3(BJ) against ωB97M-V": {"on_each_member's_sign": {"agree": 2, "disagree": 0}, "on_each_pair's_order": {"agree": 1, "disagree": 0}, "mean_difference": -0.045, "mean_absolute_difference_as_percent_of_the_mean_size": 1.8, "mean_absolute_difference_in_changes_between_members_as_percent_of_their_mean_size": 10.3}, "r²SCAN-D4 against ωB97M-V": {"on_each_member's_sign": {"agree": 2, "disagree": 0}, "on_each_pair's_order": {"agree": 1, "disagree": 0}, "mean_difference": 0.04, "mean_absolute_difference_as_percent_of_the_mean_size": 1.6, "mean_absolute_difference_in_changes_between_members_as_percent_of_their_mean_size": 13.8}, "B2GP-PLYP-D3(BJ) against ωB97M-V": {"on_each_member's_sign": {"agree": 2, "disagree": 0}, "on_each_pair's_order": {"agree": 1, "disagree": 0}, "mean_difference": 0.23, "mean_absolute_difference_as_percent_of_the_mean_size": 9.0, "mean_absolute_difference_in_changes_between_members_as_percent_of_their_mean_size": 6.9}, "CCSD(T) against ωB97M-V": {"on_each_member's_sign": {"agree": 2, "disagree": 0}, "on_each_pair's_order": {"agree": 1, "disagree": 0}, "mean_difference": 0.2, "mean_absolute_difference_as_percent_of_the_mean_size": 7.8, "mean_absolute_difference_in_changes_between_members_as_percent_of_their_mean_size": 13.8}}}]}